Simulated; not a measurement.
{"formula": "LaNi2SnSb", "space_group": "P4/nmm", "property": "orbital make-up of the electronic states", "method": {"name": "r²SCAN, with Löwdin's projections of the states", "program": "our DFT code", "known_error": "In our tests on 61 crystals, our DFT code and VASP agreed within 0.05 eV on a centre and 1 point on a share nine times in ten, but another choice of orbitals often changes a share by 10 to 60% of itself, and typically moves a centre by 0.1 eV, or by 0.3 for an early metal's d and 0.7 for a metal's p."}, "notes": ["Our DFT code projects the states on free atoms' orbitals, made orthogonal by Löwdin's method, and our own script averages over energy, so counts and shares are approximate.", "A shell's centre is the mean energy of the middle 80% of its filled states, over all its element's atoms, and its marks are the means around their 10% and 90% points. Its count includes its share of the bonds, so a formally empty shell has one too.", "Energies are from the Fermi level, and states are counted down to −12 eV, or −17 for La 5d, Sn 5s, Sn 5p, Sb 5s and Sb 5p. A shell may have gaps between its marks, so its centre is a mean and needn't be a level. Weight in a distant band can pull a mark far out, and the centre too.", "Densities of states are of both spins, and are converged to about 5%, except beside narrow peaks and in dips. Those at the Fermi level are averaged over about 0.1 eV, so beside a steep edge they take in its tail.", "The rest of the states lies in shells that aren't named, such as most elements' outer s, or in no orbital, as between the atoms. Most metals' empty p shells aren't projected on, so their neighbours' counts and shares take in part of that weight.", "The d shell of La is wide enough to take in part of the neighbours' states, so its weight in the filled states and at the Fermi level can be too high.", "The f shell of La is empty in the free atom, so its count is mixed in from other states, and its weight in the filled states and at the Fermi level depends much on the projection.", "These states are calculated without spin–orbit coupling, which would split Sb 5p and Sn 5p."], "caution": "The crystal's structure or ground state is in some doubt; see the notes after the results.", "values": {"filled_shells": {"La 5d": {"electrons_per_atom": 2.3, "centre_eV": -2.53, "lower_mark_eV": -7.4, "upper_mark_eV": -0.3}, "La 4f": {"electrons_per_atom": 0.2, "centre_eV": -1.63, "lower_mark_eV": -4.6, "upper_mark_eV": -0.2}, "Ni 3d": {"electrons_per_atom": 8.9, "centre_eV": -1.8, "lower_mark_eV": -3.1, "upper_mark_eV": -0.8}, "Sn 5s": {"electrons_per_atom": 1.4, "centre_eV": -7.73, "lower_mark_eV": -8.7, "upper_mark_eV": -4.5}, "Sn 5p": {"electrons_per_atom": 3.0, "centre_eV": -2.68, "lower_mark_eV": -4.4, "upper_mark_eV": -0.6}, "Sb 5s": {"electrons_per_atom": 1.6, "centre_eV": -9.96, "lower_mark_eV": -12.0, "upper_mark_eV": -4.2}, "Sb 5p": {"electrons_per_atom": 3.4, "centre_eV": -3.9, "lower_mark_eV": -7.1, "upper_mark_eV": -1.1}}, "states_at_the_fermi_level_per_eV_per_atom": 0.69, "mean_states_per_eV_per_atom_in_ranges_from_the_fermi_level": {"−1.5 to 0 eV": 1.14, "−0.3 to 0 eV": 0.74, "0 to 0.3 eV": 0.55, "0 to 1.5 eV": 0.42}, "shares_at_the_fermi_level_percent": {"Ni 3d": 42, "La 5d": 22, "Sn 5p": 14, "Sb 5p": 9, "La 4f": 3, "Sb 5s": 3, "Sn 5s": 1, "the rest": 6}, "states_at_the_fermi_level_per_eV_per_atom_of_its_element": {"La 5d": 0.74, "La 4f": 0.11, "Ni 3d": 0.72, "Sn 5s": 0.041, "Sn 5p": 0.48, "Sb 5s": 0.095, "Sb 5p": 0.33}}, "structure": {"origin_choice": 2, "cell": {"a": 4.531, "c": 9.943}, "sites": [["La", "2c", 0.25, 0.25, 0.2402], ["Ni", "2a", 0.75, 0.25, 0], ["Ni", "2c", 0.25, 0.25, 0.6171], ["Sn", "2c", 0.25, 0.25, 0.8762], ["Sb", "2b", 0.75, 0.25, 0.5]], "relaxed_in": "r²SCAN", "starting_structure": "a calculated one from the Open Quantum Materials Database"}, "ground_state": {"method": "r²SCAN", "program": "our DFT code", "energy_above_hull_meV_per_atom": 109, "magnetic_order": "none"}, "notes_on_the_results": {"notes": ["Within 1.5 eV of the Fermi level the density of states, per eV and atom and averaged over about 0.1 eV, is highest (2.52) at −1.40 eV. It stays above half of that from −2.12 to −1.12 eV, which reaches beyond those 1.5 eV. Within 1.5 eV of the Fermi level it is lowest (0.30) at +1.35 eV.", "The remaining notes are on the crystal's structure and ground state.", "Another structure of this formula, one from OQMD in space group P4/nmm too but with its atoms arranged differently, lies 101 meV per atom below the crystal."]}, "run_times": {"this_property": ["Our DFT code, r²SCAN single point with density of states (10 atoms, 256 k-points, 1,575-point k-mesh for the density of states): 12 s on 16 vCPUs (AMD EPYC)."]}}